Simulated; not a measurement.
{"property": "XPS core-level shifts at a defect", "host": "monoclinic HfO₂", "formula": "HfO2", "space_group": "P2_1/c", "defect": "Sc on a site of Hf next to an interstitial Cu", "symbol": "Sc_Hf–Cu_i(+2)", "charge": 2, "series": ["Core-level shifts of Sc in monoclinic HfO₂", "Core-level shifts of the host's atoms around a guest on a site of Hf next to an interstitial Cu in monoclinic HfO₂"], "method": "Every value is calculated by DFT, and not measured, in the plane-wave PAW program VASP 6.6.1. The cell has 144 sites, on a lattice from r²SCAN in our DFT code, with one mean-value k-point, a cutoff of 410 eV, a finer grid for the density than usual and the PAW files Cu, Hf_sv_GW, O and Sc_sv. The start is the lowest state of this charge in an earlier search of many sites, shapes and spins, in r²SCAN and HSE06. Its relaxation is in the meta-GGA r²SCAN, as a closed shell. That state's bonds, charges and core levels are used to choose at most three atoms, within 5.5 Å of the defect. On that structure, r²SCAN, the screened hybrid HSE06 and the GGA PBEsol give each one's binding energy as the difference of two total energies (ΔSCF), without and with a whole core hole. Its electron leaves the cell, the valence electrons relax, and the atoms and the other core electrons are held. The hole has no spin, and there is no spin–orbit coupling. Such an energy holds a constant of the PAW file, so only its shift is given, from a reference in the same supercell. Our own code aligns each cell with the perfect one by its far atoms' core levels, and takes out the potential of a charged defect's images, as Kumagai and Oba's point charges (Phys. Rev. B 89, 195205) in the crystal's calculated static permittivity. Bader charges are from critic2, with the smooth valence density summed in the whole density's basins, so they can differ from all-electron ones. The warm-ups start from neutral atoms' density, which in a charged cell draws a harmless warning from VASP's mixer (BRMIX).", "definitions": "A positive shift is to a higher binding energy. It's that between two peaks of one sample, with one Fermi level, in the limit of few defects. A defect that moves the Fermi level also moves all the peaks together, which isn't counted. A charged defect's own potential is counted, with no screening by free carriers or by a nearby defect of the other sign. The initial-state part is from the Kohn–Sham core level in the ground state, and the screening part is the rest, which is negative where the electrons screen the hole better than at the reference. The final state is the one that an SCF with a closed shell reached, and there are no satellites, widths or intensities. Few atoms lie beside a dilute defect, so a shift doesn't show that its peak could be seen. A small v is a vacancy.", "lab_check": "This method missed its lab check, whose mark was a mean miss of 25%. On 36 shifts of a host's atom with one or two known bonds changed, r²SCAN's mean miss was 0.63 eV, or 56% of the measured shifts' mean size (59% in HSE06 and 52% in PBEsol). Of the 34 that were measured at 0.3 eV or more, it gave 33 the right sign and 1 almost no shift, but it gave the smaller shift of Si–H in silicon the wrong sign. All are lines of O, C, Si, Ge or As, so no metal's line was checked, and none was measured at a lone defect in a bulk crystal. They are of the same bond at a surface, at an interface or in a film, where its strain, screening and charge differ. Our shift was too large in 13 of the 14 where our defect was charged (mostly O–H), and too small in 15 of the 22 where it was neutral. On 6 shifts between two forms of a guest, mostly in heavily doped or implanted samples, r²SCAN's mean miss was 2.55 eV (89%), with every sign right. Most of that miss is from two shifts in SiO₂ between forms of opposite charge, which it made about 2.5 times too large.", "known_error": "In our tests in r²SCAN, a cell about twice as large moved 35 shifts at 16 charged defects by a mean 0.02 eV (1.5% of their mean size) and at most 0.08, and 12 shifts at 6 neutral ones by a mean 0.04 eV (6%) and at most 0.15, at a deep defect in silicon. A cutoff of 600 eV with harder PAW files for the light elements moved 20 shifts by a mean 0.01 eV (0.7%). Like atoms' core levels in the perfect cells differ by up to 0.04 eV, and mostly by under 0.01, so a shift of under 0.1 eV means little. Searching 61 defects again, with three times the random moves, found a lower state at 7 of their 183 stable charges (4%).", "lines": [{"line": "Sc 2p", "atom": "Sc1", "which": "the defect's own Sc", "neighbours_in_r²SCAN": "7 O at 2.04 to 2.30 Å and 1 Cu at 2.55 Å", "Bader_charge_in_r²SCAN_e": 2.08, "against": "the line of Sc_Hf(-1) in the same crystal", "shift_eV": {"r²SCAN": 0.61, "HSE06": 0.67, "PBEsol": 0.57}, "agreement_between_methods": "The three methods agree on the sign. They span 0.10 eV, or 16% of their mean size.", "parts_in_r²SCAN_eV": {"initial_state": 0.64, "screening": -0.03}, "alignment_and_images_included_in_r²SCAN_eV": 0.64, "reference_sites_in_r²SCAN": [{"neighbours": "7 O at 2.06 to 2.32 Å", "Bader_charge_e": 2.12}]}, {"line": "Cu 2p", "atom": "Cu2", "which": "the defect's own Cu", "neighbours_in_r²SCAN": "4 O at 1.82 to 1.84 Å, 1 Sc at 2.55 Å and 1 Hf at 2.60 Å", "Bader_charge_in_r²SCAN_e": 1.14, "against": "the line of Cu_Hf(-3) in the same crystal", "no_value": {"r²SCAN": "With the core hole, the far atoms feel about half of the usual charge or less, by a rough test of ours. So unless a filled defect level is only polarised, the valence band may have given the defect much of an electron, leaving a hole spread over the cell, whose energy this cell can't give."}}, {"line": "O 1s", "atom": "O3", "which": "the O whose bonds the defect changes most, or one of several such, which is on or near a site of its own, 1.8 Å from the nearest part of the defect", "neighbours_in_r²SCAN": "1 Cu at 1.82 Å, 2 Hf at 2.16 to 2.22 Å and 1 Sc at 2.23 Å", "Bader_charge_in_r²SCAN_e": -1.16, "against": "the line of O on the same kind of site in the perfect crystal", "note": "With the hole the lowest empty level lies only 0.17 eV in r²SCAN and 0.14 eV in PBEsol above the highest filled one, at this k-point. So some charge may have fallen towards that hole, or another final state may lie close by, and this shift is less sure.", "shift_eV": {"r²SCAN": 1.05, "HSE06": 1.24, "PBEsol": 0.99}, "shift_from_the_mean_line_of_all_its_sites_eV": {"r²SCAN": 0.81, "HSE06": 0.98, "PBEsol": 0.75}, "agreement_between_methods": "The three methods agree on the sign. They span 0.25 eV, or 23% of their mean size.", "parts_in_r²SCAN_eV": {"initial_state": 1.62, "screening": -0.57}, "alignment_and_images_included_in_r²SCAN_eV": 0.39, "reference_sites_in_r²SCAN": [{"share": 0.5, "neighbours": "4 Hf at 2.14 to 2.25 Å", "Bader_charge_e": -1.36, "shift_from_the_mean_eV": 0.24}, {"is_this_atom's": true, "share": 0.5, "neighbours": "3 Hf at 2.04 to 2.14 Å", "Bader_charge_e": -1.3, "shift_from_the_mean_eV": -0.24}]}], "structure_in_r²SCAN": {"shape": "One Sc lies 0.33 Å from a 7-fold site of Hf, with 7 O at 2.04 to 2.30 Å and 1 Cu at 2.55 Å. One Cu lies between the sites, with 4 O at 1.82 to 1.84 Å, 1 Sc at 2.55 Å and 1 Hf at 2.60 Å. Those two atoms are 2.55 Å apart.", "largest_force_eV_per_Å": 0.03, "triplet_above_the_closed_shell_at_this_structure_and_k_point_eV": 1.29, "nearest_and_most_shifted_atoms": {"columns": "atom, x, y and z (Å from the defect's middle), Bader charge (e), and initial-state shift (eV; Cu 2p, Hf 4f, O 1s and Sc 2p) from its own site in the perfect crystal, or for one of the defect's own atoms from its reference", "rows": ["Sc1 0.947 0.110 -0.846 +2.08 +0.64", "Cu2 -0.947 -0.110 0.846 +1.14 +8.40", "O3 -0.533 1.491 0.086 -1.16 +1.62", "O4 -1.028 -0.912 -0.792 -1.16 +1.57", "O5 -1.438 -1.690 1.638 -1.18 +1.81", "O6 -0.970 0.689 2.505 -1.18 +1.75", "O7 2.367 1.285 -1.722 -1.34 +0.27", "O8 1.826 -1.446 -1.911 -1.34 +0.34", "O9 -0.042 0.775 -2.569 -1.29 +0.29", "O10 1.336 -1.351 0.748 -1.36 +0.24", "O11 1.852 1.200 0.964 -1.35 +0.20", "Hf12 -2.919 -0.329 2.528 +2.61 +0.58", "O13 -3.318 1.129 1.010 -1.36 +0.51", "Hf14 0.325 2.349 1.949 +2.67 +0.59", "Hf15 -2.286 -2.566 -0.233 +2.67 +0.63", "O16 -3.809 -1.384 0.813 -1.36 +0.51", "O17 -3.770 1.204 3.635 -1.34 +0.60"]}, "references": {"Cu_Hf(-3)": "One Cu lies 0.73 Å from a 7-fold site of Hf, with 4 O at 1.96 to 2.48 Å.", "Sc_Hf(-1)": "One Sc lies on a 7-fold site of Hf, with 7 O at 2.06 to 2.32 Å."}, "primitive_cell_Å": ["5.1136 0.0000 -0.0068", "0.0000 5.1816 0.0000", "-0.8647 0.0000 5.2237"], "supercell_matrix": [[-1, 2, -1], [1, 2, 1], [2, -1, -1]], "nearest_image_Å": 12.4}, "run_times": ["r²SCAN relaxation in VASP, with core levels and a triplet's single point, 3 runs (144 to 145 atoms): 1,325 to 3,014 s each on 16 vCPUs (AMD EPYC, Intel Xeon).", "r²SCAN relaxation of the perfect cell in VASP, with core levels (144 atoms): 401 s on 16 vCPUs (AMD EPYC).", "r²SCAN single point in VASP, and its Bader charges in critic2, 4 runs (144 to 145 atoms): 372 to 1,146 s each on 16 vCPUs (AMD EPYC).", "r²SCAN single points without a core hole and with each, in VASP, from a semilocal warm-up, 4 runs (144 to 145 atoms): 464 to 3,326 s each on 16 vCPUs (AMD EPYC, Intel Xeon).", "HSE06 single point without a core hole, in VASP, from a semilocal warm-up, 3 runs (144 to 145 atoms): 1,545 to 2,088 s each on 16 vCPUs (AMD EPYC, Intel Xeon).", "HSE06 single point with a core hole, in VASP, from a semilocal warm-up, 5 runs (144 to 145 atoms): 1,078 to 2,745 s each on 16 vCPUs (AMD EPYC, Intel Xeon).", "PBEsol single points without a core hole and with each, in VASP, from a semilocal warm-up, 3 runs (144 to 145 atoms): 318 to 2,356 s each on 16 vCPUs (AMD EPYC).", "PBEsol single point without a core hole, in VASP, from a semilocal warm-up (144 atoms): 178 s on 16 vCPUs (AMD EPYC)."]}